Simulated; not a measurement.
{"formula": "MoSb2O6", "space_group": "P-1", "property": "effective masses", "method": {"name": "r²SCAN without spin–orbit coupling or phonons, as the bare bands' conductivity masses, averaged over each edge's carriers at 300 K", "program": "The DFT code and BoltzTraP2 26.3.1", "known_error": "In our tests against HSE06 with spin–orbit coupling, r²SCAN's mean masses were 8% off for the electrons of 12 semiconductors and 13% off for the holes of nine, which were mostly too light."}, "notes": ["A carrier's mass is the harmonic mean over directions.", "The distance to the next band is the least at one k-point, among the states within 0.1 eV of the edge.", "Values are capped at 50 mₑ. A heavier mass is only rough, and the interpolation's noise can make it far too light.", "Coordinates of k are in the reciprocal axes of the conventional cell.", "The remaining notes are on the crystal's structure and ground state.", "The gap in r²SCAN is typically 20 to 30% too narrow, by our tests."], "structure": {"cell": {"a": 7.534, "b": 7.561, "c": 10.18, "alpha": 70.37, "beta": 70.96, "gamma": 83.29}, "sites": [["Mo", "2i", 0.2229, 0.2765, 0.0152], ["Mo", "2i", 0.2725, 0.7799, -0.001], ["Sb", "2i", 0.0614, 0.1256, 0.6752], ["Sb", "2i", 0.1314, 0.5622, 0.6706], ["Sb", "2i", 0.3806, 0.9202, 0.3349], ["Sb", "2i", 0.4228, 0.3717, 0.3332], ["O", "2i", 0.0219, 0.7345, 0.9405], ["O", "2i", 0.0841, 0.728, 0.1856], ["O", "2i", 0.1278, 0.798, 0.4325], ["O", "2i", 0.1953, 0.3739, 0.5638], ["O", "2i", 0.2363, 0.0232, 0.9413], ["O", "2i", 0.2437, 0.0831, 0.183], ["O", "2i", 0.2568, 0.4689, 0.0643], ["O", "2i", 0.2724, 0.4, 0.8133], ["O", "2i", 0.3088, 0.1146, 0.4353], ["O", "2i", 0.3859, 0.6879, 0.5611], ["O", "2i", 0.3983, 0.7556, 0.8162], ["O", "2i", 0.469, 0.7628, 0.0596]], "relaxed_in": "r²SCAN", "starting_structure": "a measured one from the Crystallography Open Database"}, "values": {"electron_mass_mₑ": 1.4, "electron_masses_by_direction_mₑ": {"at 15° from [110]": 0.76, "at 16° from [1−10]": 1.3, "normal to the ab plane": "over 50"}, "electron_density_of_states_mass_mₑ": 2.7, "effective_density_of_conduction_states_at_300_K_per_cm3": 1.1e+20, "conduction_bottom_at": "zone-boundary point k = (0, 0, 0.5)", "distance_to_the_next_conduction_band_eV": 0.36, "hole_mass_mₑ": 1.7, "hole_masses_by_direction_mₑ": {"at 11° from [11−1]": 0.69, "at 12° from [1−10]": 5.3, "at 10° from [011]": 7.3}, "hole_density_of_states_mass_mₑ": 3.7, "effective_density_of_valence_states_at_300_K_per_cm3": 1.8e+20, "valence_top_at": "Γ", "distance_to_the_next_valence_band_eV": 0.05}, "ground_state": {"method": "r²SCAN", "program": "dft", "energy_above_hull_meV_per_atom": 0, "magnetic_order": "none"}, "notes_on_the_results": {"notes": ["The conduction band comes within 0.02 eV of its bottom at Γ too.", "Electrons, whose edge lies at the zone-boundary point k = (0, 0, 0.5): 0.76 mₑ at 15° from [110], 1.28 at 16° from [1−10] and 450 normal to the ab plane, with a harmonic mean of 1.43. Their band comes within 0.02 eV of that edge at Γ, where the gap counts as direct. Their density-of-states mass, with all bands and valleys, is 2.68 mₑ. At the edge's own wavevector, the next band lies 0.57 eV higher. Among the states within 0.1 eV of the edge, that vertical distance falls to about 0.36 eV."]}, "run_times": {"this_property": ["r²SCAN single point with band energies, 7 runs (36 atoms, 18 k-points): from 11 s (bands at 2 k-points) to 67 s (bands at 295 k-points) on 16 vCPUs (AMD EPYC), summing to 5.5 min.", "BoltzTraP2, band interpolation and Boltzmann transport (36 atoms, 7 bands, 609 irreducible k-points): 29 s on 4 vCPUs (AMD EPYC).", "Together these used 90 vCPU-minutes."]}}